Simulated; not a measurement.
{"formula": "HfZrO4", "space_group": "I4_1md", "property": "refractive index and optical absorption", "method": {"name": "r²SCAN by independent particles, moved to HSE06's gap, without excitons, local fields, phonons or spin–orbit coupling", "program": "dft", "known_error": "In our tests on 54 crystals with direct gaps over 1.2 eV, it missed the refractive index measured below the gap by 3% on average, while Abbe numbers were about a quarter too high, and absorption near the edge was often only half the measured."}, "notes": ["The remaining notes are on the crystal's structure and ground state.", "The gap in r²SCAN is typically 20 to 30% too narrow, by our tests."], "structure": {"cell": {"a": 7.178, "c": 10.43}, "sites": [["Hf", "8b", 0, 0.2498, 0], ["Zr", "8b", 0, 0.2502, 0.501], ["O", "4a", 0, 0, 0.1514], ["O", "4a", 0, 0, 0.4016], ["O", "4a", 0, 0, 0.6531], ["O", "4a", 0, 0, 0.9029], ["O", "16c", 0.2482, 0.2489, 0.8488]], "relaxed_in": "r²SCAN", "starting_structure": "a calculated one from the Alexandria database"}, "values": {"refractive_index_at_long_wavelengths": 2.13, "electronic_permittivity": 4.54, "refractive_index_at_589_nm": 2.17, "refractive_index_at_589_nm_by_polarisation": {"across c": 2.2, "along c": 2.1}, "birefringence_at_long_wavelengths": 0.094, "birefringence_at_589_nm": 0.102, "abbe_number": 45, "onset_of_direct_absorption_at_1_per_μm_eV": 6.01, "onset_above_band_gap_eV": 0.08, "onset_of_direct_absorption_at_10_per_μm_eV": 6.26, "direct_absorption_at_589_nm_per_μm": 0, "efficiency_of_an_ideal_solar_cell_0.5_μm_thick_by_direct_absorption_percent": 0.0}, "ground_state": {"method": "r²SCAN", "program": "dft", "energy_above_hull_meV_per_atom": 37, "magnetic_order": "none"}, "notes_on_the_results": {"notes": ["Every transition is moved up by 1.11 eV, which makes the least direct gap 6.01 eV, as in HSE06. The band gap in HSE06 is 5.93 eV, and without phonons nothing is absorbed between the two.", "The transition across r²SCAN's least direct gap, at Γ, is allowed: its Kane energy 2|p|²/m is 4.24 eV, as a mean over polarisations (6.4 across c and 0.00 along c). That is summed over the 2 transitions within about 0.03 eV of the lowest.", "Some polarisation reaches 1 per μm at 6.01 eV, and at 6.39 eV all of them do, a spread of 0.38 eV. By axis, it is first reached at 6.01 eV across c and 6.39 eV along c.", "Up to 13 eV, the mean ε₂, smoothed, has peaks of 6.4 at 7.9 eV and 9.3 at 9.6 eV.", "The onsets share the error of HSE06's gap. In our tests on crystals other than halides to which it gave 4 to 6 eV, HSE06 missed 14 measured band gaps by 0.4 eV on average, nearly always too narrow, and 28 edges of absorption by as much, either way."]}, "run_times": {"this_property": ["HSE06 single point with band energies (24 atoms, 3×3×3 k-mesh, bands at 6 k-points): 66 s on 16 vCPUs (AMD EPYC).", "r²SCAN single point with independent-particle optics, 2 runs (24 atoms, 75 k-points): 34 s (1 k-point for the optics, 82 empty bands) and 9.3 min (103 empty bands) on 4 vCPUs (AMD EPYC).", "Together these used 57 vCPU-minutes."]}}